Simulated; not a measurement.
{"formula": "Rb6OI2Cl2", "space_group": "C2/m", "property": "relaxed structure and formation energy", "method": {"name": "r²SCAN+rVV10", "program": "dft"}, "notes": ["A learned potential took the relaxation's first steps, and DFT finished it. No distortion of lower symmetry was looked for, except any that an order of spins or orbitals brings, so the crystal may be unstable against one.", "The values with spin–orbit coupling rest on a further run, with no atom moved. All the others leave it out.", "The hull is built from a list of measured and predicted phases of these elements, in the same method. Most of those were relaxed by a learned potential and then loosely by DFT, which in a few left the potential's cell as it was.", "A label such as Rb1 counts that element's sites, in the structure's order.", "The formation energy is relative to bcc Rb, O₂ molecules, solid I₂ and Cl₂ molecules.", "Our list of phases has no other structure of this formula, so none was compared.", "The gap in r²SCAN+rVV10 is typically 20 to 30% too narrow, by our tests."], "values": {"formation_energy_eV_per_atom": -1.726, "energy_above_hull_meV_per_atom": 56, "cohesive_energy_eV_per_atom": 2.94, "band_gap_eV": 1.74, "gap_is_direct": true, "least_direct_gap_eV": 1.74, "density_g_per_cm3": 3.14, "volume_Å3_per_atom": 41.01, "magnetic_order": "none", "formation_energy_with_spin_orbit_eV_per_atom": -1.721, "band_gap_with_spin_orbit_eV": 1.74, "least_direct_gap_with_spin_orbit_eV": 1.74, "dimensions_of_bonding": 3, "is_polar": false, "nearest_neighbours_Å": {"Rb–O": 2.74, "Rb–Cl": 3.24, "Rb–I": 3.62}, "neighbours": {"Rb1": "1 O at 2.74 Å, 2 Cl at 3.26 Å and 2 I at 3.62 Å [RbOCl₂I₂ square pyramid]", "Rb2": "1 O at 2.80 Å, 2 Cl at 3.24 and 3.31 Å and 2 I at 3.63 and 3.72 Å [RbOCl₂I₂ square pyramid]", "O": "6 Rb (2 at 2.74 and 4 at 2.80 Å)", "I": "6 Rb (2 at 3.62, 2 at 3.63 and 2 at 3.72 Å)", "Cl": "6 Rb (2 at 3.24, 2 at 3.26 and 2 at 3.31 Å)"}, "shortest_distances_of_other_pairs_Å": {"Rb–Rb": 3.86}, "lowest_mixture_of_other_formulas": [{"formula": "Rb4OI2", "space_group": "I4/mmm", "share_of_atoms": 0.636, "formation_energy_eV_per_atom": -1.497, "structure_is_from": "the Materials Project"}, {"formula": "RbCl", "space_group": "Pm-3m", "share_of_atoms": 0.364, "formation_energy_eV_per_atom": -2.282, "structure_is_from": "the Materials Project"}], "energy_above_that_mixture_meV_per_atom": 56}, "structure": {"cell": {"a": 8.215, "b": 13.459, "c": 8.611, "beta": 108.61}, "sites": [["Rb", "4i", 0.2078, 0, 0.8066], ["Rb", "8j", 0.2082, 0.1484, 0.1909], ["O", "2a", 0, 0, 0], ["I", "4h", 0, 0.1836, 0.5], ["Cl", "4g", 0, 0.3398, 0]], "relaxed_in": "r²SCAN+rVV10", "before_relaxation": {"source": "a calculated one from the Alexandria database", "space_group": "C2/m", "cell": {"a": 8.385, "b": 13.832, "c": 8.827, "beta": 108.71}, "sites": [["Rb", "4i", 0.2056, 0, 0.8108], ["Rb", "8j", 0.2063, 0.1507, 0.1915], ["O", "2a", 0, 0, 0], ["I", "4h", 0, 0.1802, 0.5], ["Cl", "4g", 0, 0.3399, 0]]}}, "notes_on_the_results": {"notes": ["The RbCl in the mixture lies 5 meV per atom below its usual form, which is in space group Fm-3m (COD 9009736).", "No moments survive from a start with parallel spins.", "The band gap is direct, at Γ. The valence bands are as high at the zone-boundary point k = (0, 1, 0), to within 0.01 eV. Here k is in the reciprocal axes of the conventional cell."], "on_the_method": {"known_error": "On compounds with a large volume per atom in our tests, it missed measured formation enthalpies by 0.06 eV per atom and volumes by 1.7% on average. Its competing phases and elements may have used any of our builds. Put on one zero, their energies agreed within 0.13 meV per atom in nine of ten, but about one magnetic run in fifty ended in another state."}}, "run_times": {"relaxation_and_ground_state": ["The learned potential PET-MAD, first guess at the structure, which DFT may not use (11 atoms): 13 s on 4 vCPUs (AMD EPYC).", "r²SCAN+rVV10 single point, 2 runs (11 atoms): 16 s (16 k-points) and 24 s (3×3×3 k-mesh, spin-polarised) on 4 vCPUs (Intel Xeon).", "r²SCAN+rVV10 relaxation, 2 runs (11 atoms): 10 s (3×3×3 k-mesh, 5 steps) and 13 s (100 k-points, 2 steps) on 16 vCPUs (Intel Xeon).", "r²SCAN+rVV10 single point with band energies (11 atoms, 3×3×3 k-mesh, bands at 78 k-points): 15 s on 16 vCPUs (Intel Xeon).", "r²SCAN+rVV10 single point with band energies (11 atoms, 3×3×3 k-mesh, bands at 20 k-points): 31 s on 4 vCPUs (Intel Xeon).", "r²SCAN+rVV10+SOC single point with band energies (11 atoms, 16 k-points, bands at 11 k-points): 14 s on 16 vCPUs (Intel Xeon).", "Together these used 19 vCPU-minutes."]}}